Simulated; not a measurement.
{"formula": "C12H16N6Zn", "space_group": "Fddd", "property": "band gap", "method": {"name": "HSE06, without phonons or spin–orbit coupling, but for the values that name the coupling", "program": "dft", "known_error": "In our tests on crystals of molecules or rare-gas atoms, HSE06's gap was 2 to 4.6 eV narrower than our G₀W₀'s and 3.8 narrower than one measured band gap, though 0.3 above one edge of absorption."}, "notes": ["HSE06's band edges were sought on its k-mesh, at points where the ground state's bands lie at or near their edges, and where its own levels pointed to a narrower gap. So a place that symmetry doesn't fix is usually taken from those bands, and is only rough.", "Coordinates of k are in the reciprocal axes of the conventional cell."], "structure": {"origin_choice": 2, "cell": {"a": 7.293, "b": 16.014, "c": 21.84}, "sites": [["Zn", "8a", 0.125, 0.125, 0.125], ["C", "16g", 0.125, 0.125, 0.2757], ["C", "16g", 0.125, 0.125, 0.3399], ["C", "32h", 0.0367, 0.0123, 0.7133], ["C", "32h", 0.0374, 0.0557, 0.2464], ["N", "16g", 0.125, 0.125, 0.3933], ["N", "32h", 0.0203, 0.0495, 0.187], ["H", "32h", 0.0383, 0.2443, 0.4246], ["H", "32h", 0.0744, 0.2923, 0.9379], ["H", "32h", 0.1064, 0.0593, 0.7407], ["H", "32h", 0.1325, 0.2635, 0.5701]], "relaxed_in": "r²SCAN+rVV10", "starting_structure": "a measured one from the Crystallography Open Database"}, "values": {"band_gap_eV": 4.12, "gap_type": "indirect, but nearly direct", "valence_top_at": "near k = (0.61, 0, 0)", "conduction_bottom_at": "near k = (0.2, 1, 1)", "least_direct_gap_eV": 4.13, "least_direct_gap_at": "near k = (0.28, 1, 1)", "band_gap_with_spin_orbit_eV": 4.12}, "ground_state": {"method": "r²SCAN+rVV10", "program": "dft", "energy_above_hull_meV_per_atom": 150, "band_gap_eV": 3.25, "magnetic_order": "none"}, "notes_on_the_results": {"notes": ["At their nearest, the two edges' k-points lie 0.16 Å⁻¹ apart.", "Spin–orbit coupling doesn't change the gap in r²SCAN on this structure, and so is taken not to change HSE06's.", "The remaining notes are on the crystal's structure and ground state.", "Its volume ends 6% smaller than in the measured structure from which it began. The calculation leaves out thermal and zero-point expansion."]}, "run_times": {"this_property": ["HSE06 single point with band energies (70 atoms, 12 k-points, bands at 7 k-points): 70 s on 16 vCPUs (Intel Xeon).", "r²SCAN single point, 2 runs (70 atoms): 5 s (24 k-points) and 28 s (75 k-points) on 16 vCPUs.", "r²SCAN single point with band energies, 2 runs (70 atoms, 24 k-points): 20 s (bands at 21 k-points) and 39 s (bands at 45 k-points) on 16 vCPUs (Intel Xeon).", "r²SCAN+SOC single point with band energies (70 atoms, 24 k-points, with a search for the band edges over many further k-points): 39 s on 16 vCPUs (Intel Xeon).", "Together these used 54 vCPU-minutes.", "Of these, the runs added for a study of the band edges with spin–orbit coupling (methods run: r²SCAN, r²SCAN+SOC) used 35 vCPU-minutes.", "A calculation may also rest on runs that weren't added for it."]}}